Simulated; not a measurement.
{"formula": "Na4Ga3Ge3O12I", "space_group": "P-43n", "property": "Bader charges", "method": {"name": "r²SCAN, with Bader's analysis of the density", "program": "our DFT code", "known_error": "In our tests on over 100 crystals, our DFT code's and VASP's mean charges of an element differed by 0.01 e in the median, and by about 0.3 e at most, in perchlorates, where our DFT code's match a calculation with all the electrons."}, "notes": ["A Bader charge is not an oxidation state: in a salt it's usually smaller, and in an alloy it also counts how the atoms share the space.", "Our own script averages the atoms' charges, and gives any maximum of the density on a bond between two like atoms of a non-metal or metalloid to those atoms.", "The values leave out spin–orbit coupling.", "The remaining notes are on the crystal's structure and ground state.", "The gap in r²SCAN is typically 20 to 30% too narrow, by our tests.", "With spin–orbit coupling a gap in r²SCAN is usually too narrow, so it needn't be nearer the real one than the gap without."], "caution": "The crystal's structure or ground state is in some doubt; see the notes after the results.", "structure": {"cell": {"a": 9.261}, "sites": [["Na", "8e", 0.1888, 0.1888, 0.1888], ["Ga", "6c", 0.25, 0.5, 0], ["Ge", "6d", 0.25, 0, 0.5], ["O", "24i", 0.0729, 0.3584, 0.6484], ["I", "2a", 0, 0, 0]], "relaxed_in": "r²SCAN", "starting_structure": "a calculated one from the Materials Cloud three-dimensional crystals database, as copied in the data set Massive Atomic Diversity"}, "values": {"mean_charges_e": {"Na": 0.88, "Ga": 1.99, "Ge": 2.5, "O": -1.35, "I": -0.83}, "mean_basin_volumes_Å3": {"Na": 9.5, "Ga": 9.2, "Ge": 8.2, "O": 19.3, "I": 68.4}}, "ground_state": {"method": "r²SCAN", "program": "our DFT code", "energy_above_hull_meV_per_atom": 0, "magnetic_order": "none"}, "notes_on_the_results": {"notes": ["The remaining notes are on the crystal's structure and ground state.", "The ground state's band edges weren't searched for again with spin–orbit coupling, so its gap with that may be too wide."]}, "run_times": {"this_property": ["Our DFT code, r²SCAN single point with Bader charges (46 atoms, 54 k-points): 34 s on 16 vCPUs (AMD EPYC)."]}}